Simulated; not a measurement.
{"formula": "Ti5Ru4Pd", "space_group": "P4/mmm", "property": "plasma frequency and Fermi velocity", "method": {"name": "r²SCAN", "program": "The DFT code and BoltzTraP2 26.3.1", "known_error": "In our tests on 28 metals, its plasma frequencies missed the measured ones by 13% in the median and were mostly too high, most of all in the magnets Fe and FeSn, at 1.7 and 2.6 times the measured."}, "notes": ["BoltzTraP2 interpolated the bands from 2277 irreducible k-points. The sums over the Fermi surface are at 300 K, without spin–orbit coupling. The plasma frequency is Drude's, unscreened. All electrons are taken to have one mean free path λ, which isn't calculated. Correlations that make electrons heavier are left out."], "values": {"plasma_frequency_eV": 3.65, "rms_fermi_velocity_1e5_m_per_s": 3.24, "resistivity_times_mean_free_path_1e-16_ohm_m2": 13.9, "lowest_plasma_frequency_eV": 3.34, "highest_plasma_frequency_eV": 3.79, "resistivity_times_mean_free_path_along_best_axis_1e-16_ohm_m2": 12.4, "resistivity_times_mean_free_path_along_worst_axis_1e-16_ohm_m2": 18.4}, "structure": {"cell": {"a": 3.082, "c": 15.413}, "sites": [["Ti", "1a", 0, 0, 0], ["Ti", "2g", 0, 0, 0.1976], ["Ti", "2g", 0, 0, 0.3938], ["Ru", "2h", 0.5, 0.5, 0.0992], ["Ru", "2h", 0.5, 0.5, 0.2983], ["Pd", "1d", 0.5, 0.5, 0.5]], "relaxed_in": "r²SCAN", "starting_structure": "a calculated one from the Alexandria database"}, "ground_state": {"method": "r²SCAN", "program": "dft", "energy_above_hull_meV_per_atom": 30, "magnetic_order": "none"}, "notes_on_the_results": {"notes": ["The plasma frequency is 3.79 eV in the ab plane and 3.34 along c, with a root mean square of 3.65. On their own k-mesh, these sums have 0.71 states per eV and atom at the Fermi level.", "The resistivity times λ is 12.4 × 10⁻¹⁶ Ω m² in the ab plane and 18.4 along c, with a harmonic mean of 13.9."]}, "run_times": {"this_property": ["r²SCAN single point with band energies (10 atoms, 324 k-points, bands at 63 k-points): 15 s on 4 vCPUs (AMD EPYC).", "r²SCAN single point with band energies, 9 runs (10 atoms, 324 k-points): from 8 s (bands at 144 k-points) to 23 s (bands at 1,139 k-points) on 16 vCPUs (AMD EPYC), summing to 2.5 min.", "BoltzTraP2, band interpolation and Boltzmann transport, 5 runs (10 atoms): from 5 s (6 bands, 63 irreducible k-points) to 54 s (9 bands, 2,277 irreducible k-points) on 4 vCPUs (AMD EPYC), summing to 83 s.", "Together these used 47 vCPU-minutes."]}}